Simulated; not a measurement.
{"formula": "Ca3V5O12", "space_group": "C2/c", "property": "effective masses", "method": {"name": "r²SCAN+U without spin–orbit coupling or phonons, as the bare bands' conductivity masses, averaged over each edge's carriers at 300 K", "program": "The DFT code and BoltzTraP2 26.3.1"}, "notes": ["A carrier's mass is the harmonic mean over directions.", "The distance to the next band is the least at one k-point, among the states within 0.1 eV of the edge.", "A density-of-states mass is that of one band with both spins which would hold as many carriers.", "The moments are held in their order, which a real crystal may have lost at 300 K. Another order, even of nearly the same energy, can halve or double a heavy mass.", "These masses can depend strongly on the U, and with the same U two codes differed by a quarter in one of our tests. Real carriers in such a crystal may hop as small polarons, which are left out.", "Coordinates of k are in the reciprocal axes of the conventional cell.", "The remaining notes are on the crystal's structure and ground state.", "The crystal's structure is within 0.1 Å of space group R-3c.", "In our tests on oxides, the gap in r²SCAN with a U missed measured ones by 0.5 eV on average, and was about as often too wide as too narrow.", "r²SCAN+U can choose the wrong magnetic order, or give one to a crystal that really has none.", "With a U, an order of the d orbitals can distort a crystal far more than it really does."], "caution": "Some of these results are doubtful; see the notes after them.", "structure": {"cell": {"a": 12.415, "b": 17.54, "c": 10.746, "beta": 125.07}, "sites": [["Ca", "4e", 0, 0.125, 0.25], ["Ca", "4e", 0, 0.625, 0.25], ["Ca", "8f", 0.0629, 0.1877, 0.625], ["Ca", "8f", 0.1873, 0.4377, 0.3747], ["V", "4a", 0, 0, 0], ["V", "4b", 0, 0.5, 0], ["V", "4c", 0.25, 0.25, 0], ["V", "4d", 0.25, 0.25, 0.5], ["V", "8f", 0.0639, 0.3132, 0.1251], ["V", "8f", 0.1876, 0.0622, 0.8765], ["V", "8f", 0.2496, 0.126, 0.2507], ["O", "8f", 0.0088, 0.4092, 0.1197], ["O", "8f", 0.0606, 0.244, 0.4197], ["O", "8f", 0.0831, 0.1036, 0.1015], ["O", "8f", 0.0899, 0.2903, 0.9814], ["O", "8f", 0.1103, 0.0104, 0.4181], ["O", "8f", 0.1319, 0.4492, 0.6959], ["O", "8f", 0.1368, 0.0578, 0.6827], ["O", "8f", 0.1428, 0.159, 0.8816], ["O", "8f", 0.1442, 0.457, 0.9788], ["O", "8f", 0.1793, 0.3007, 0.7952], ["O", "8f", 0.2101, 0.3113, 0.3134], ["O", "8f", 0.2305, 0.149, 0.4008]], "relaxed_in": "r²SCAN+U (U = 1 eV on V)", "starting_structure": "a calculated one from the Alexandria database"}, "values": {"electron_mass_mₑ": 7.1, "electron_masses_by_direction_mₑ": {"at 19° from c": 5.7, "along b": 6.5, "at 19° from the normal to the bc plane": 11}, "electron_density_of_states_mass_mₑ": 6.7, "effective_density_of_conduction_states_at_300_K_per_cm3": 4.3e+20, "conduction_bottom_at": "near k = (0.39, 0.22, −0.03)", "distance_to_the_next_conduction_band_of_its_spin_eV": 0.0, "distance_to_the_conduction_bottom_of_the_other_spin_eV": 0.99, "hole_mass_mₑ": 9.3, "hole_masses_by_direction_mₑ": {"at 16° from the normal to the bc plane": 6.6, "along b": 9.8, "at 16° from c": 14}, "hole_density_of_states_mass_mₑ": 4.1, "effective_density_of_valence_states_at_300_K_per_cm3": 2.1e+20, "valence_top_at": "Γ", "distance_to_the_next_valence_band_of_its_spin_eV": 0.0, "distance_to_the_valence_top_of_the_other_spin_eV": 2.92}, "ground_state": {"method": "r²SCAN+U", "program": "dft", "energy_above_hull_meV_per_atom": 0, "magnetic_order": "ferromagnetic"}, "notes_on_the_results": {"notes": ["HSE06 puts the conduction bottom at Γ, so the electrons' masses may differ from these.", "The gap of these bands, 0.49 eV, is well under HSE06's, 2.11, but HSE06 can overstate the gaps of such compounds, so either may be the nearer.", "The real crystal may be a metal, without these band edges.", "The remaining notes are on the crystal's structure and ground state.", "The crystal's relaxation began in space group Ia-3d with 80 atoms in the primitive cell, and didn't keep that symmetry."], "on_the_method": {"known_error": "We have no test on magnets or on bands as narrow as its electrons' and holes', whose masses depend strongly on the functional and the U, and whose real carriers often hop as small polarons."}}, "run_times": {"this_property": ["r²SCAN+U single point with band energies, 8 runs (80 atoms, 45 k-points, spin-polarised): from 63 s (bands at 1 k-point) to 7.6 min (bands at 198 k-points) on 16 vCPUs (AMD EPYC), summing to 46 min.", "BoltzTraP2, band interpolation and Boltzmann transport (80 atoms, 21 bands, 343 irreducible k-points): 4 s on 4 vCPUs (AMD EPYC).", "Together these used 12 vCPU-hours."]}}